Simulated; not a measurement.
{"step": "Ni(CO)4* → Ni(CO)3* + CO*", "covered_by": "Cl*, 9 in the cell, or 7.8 a nm²", "face": "NiSi₂(111)", "about": "Part of a network of reactions for the thermal atomic layer deposition of NiSi2 on itself. The slab was cut from the crystal at rev-vdW-DF2's lattice (a = 5.437 Å), and is 10.9 Å thick, with its lowest 50% of atoms held and Si outermost. In rev-vdW-DF2 it had the lowest surface energy of 18 endings of 9 low-index faces that aren't polar, each in its smallest cell, at chemical potentials midway between those of the film's equilibria with its two neighbouring solids. In rev-vdW-DF2's tests of this slab with Cl, CO and an adatom, a finer k-mesh than the energies' moved an energy of adsorption by up to 0.02 eV (2.5%), a wider cell (where the site was the same) by 0.009 eV (1.1%), and more held layers by 0.01 eV (1.2%), where the percentages are of those energies' mean size.", "method": "Plane-wave PAW DFT in our DFT code. rev-vdW-DF2 made the structures and vibrations, from starts that learned potentials proposed, and r²SCAN+rVV10, optB88-vdW and RPBE are single points on those structures. optB88-vdW is close kin to rev-vdW-DF2, so their agreement shows little. RPBE has no dispersion, so it binds large fragments too weakly, to the slab and to each other. A star marks what is adsorbed. Energies are electronic, with no zero-point energy unless they say so. PET-MAD ran with D3 dispersion. The slab is Ni36Si72, with its lowest 54 atoms held, in a cell of 1.15 nm² by 32.5 Å, with a dipole correction. Its k-mesh is 2×2 shifted for structures and 3×3 shifted for energies, which are extrapolated from a Gaussian smearing of 0.2 eV. Each energy had a search for lower electronic states. rev-vdW-DF2's also tested for a magnet, and the other methods have spin only where it found one. In a bond or a structure the slab's atoms are marked (s) and the layer's (l), and z is from the slab's highest atom under the layer alone. Atoms count as bonded within 1.22 times the sum of their covalent radii plus 0.1 Å, and hollows of different stacking aren't told apart. Wavenumbers are with the slab held still, so by the reduced mass the stretch of a bond to one of its atoms is too low, by up to about half where that atom is much the lighter. The layer is held still too, so the stretch of a heavy atom's bond to one of its light atoms can be several times too low. The layer's copies are spectators, and whatever the equation names is added to them. Every structure has that same count, which stay whole on the slab but are arranged anew, and its energy is taken against the layer alone, as its own search arranged it, which needn't be the lowest way. What is added can squeeze the spectators into the rest of a small cell, which can cost more than on a wide face at this coverage. Only a metal atom that is added, bare or in a complex, may bond to spectators, and not if one of its ligands is their like. Any other bond to one counts as another species, and so as another step. Whether such a layer would form, or last at a process's temperature, isn't tested here. Each reactant and product is at its lowest found, in a cell of its own with the whole layer. But Ni(CO)4* was sought by landing the free molecule, so a lower form may lie behind a barrier. A path may pass through such a form, and the values still count from the given one.", "the_layer_alone_in_rev-vdW-DF2": {"copies_by_their_bonds": {"Cl to 1 Si": 9}}, "search": "The learned potential PET-MAD began 18 scans and 40 guesses with the bonds half made, tried tops in 112 further arrangements of the spectators, and refined the lowest. DFT tried 4 of its lowest paths, and a lower one may exist. Moves between sites, of the spectators too, are taken to be faster than the step.", "known_errors": ["Against 15 barriers of small molecules on Ru, Rh, Ir and NiAl, derived from measurements (three are those of functionals that match molecular beams, one of them RPBE), the mean absolute error was 0.41 eV (46% of the mean size) in rev-vdW-DF2, 0.50 (55%) in r²SCAN+rVV10, 0.35 (39%) in optB88-vdW and 0.16 (18%) in RPBE. On average rev-vdW-DF2 put the 7 from the gas 0.56 eV (77%) too low, the 5 splittings on the surface 0.29 eV (31%) too low and the 3 recombinations 0.28 eV (22%) too high. In rev-vdW-DF2, 29 differences between them of over 0.2 eV (0.87 on average) were 58% off, and 86% had the right sign. So rev-vdW-DF2 missed our pass mark (0.2 eV and 25%, with differences under 50% off and 85% right in sign). RPBE met it. Trends between faces are barely tested. No measured case had a halogen, a precursor or a large ligand, or was on Mo or a silicide.", "In all 26 whole reactions that were checked against tabulated enthalpies (of metal halides, carbonyls and RuO₄), all four methods put the way from the gaseous precursor to the film too far uphill, by a mean 1.6 to 1.9 eV a molecule (47% to 57% of the mean size). Their spread doesn't show this error, and how it's shared among the steps is unknown.", "That check is of clean faces. Among spectators only two values were checked, water's binding among O on Ru and CO's barrier to burning among O on Rh (with 0.44 of a layer, against the measured 0.5), and the mean absolute error was 0.18 eV (20% of the mean size) in rev-vdW-DF2, 0.33 (37%) in r²SCAN+rVV10, 0.18 (21%) in optB88-vdW and 0.27 (30%) in RPBE. These are too few for a pass.", "A lower arrangement may exist. A fragment that is no step's reactant has seldom had such a start.", "Of 161 random states and tops on covered faces, a search twice as long from another seed found one lower by over 0.1 eV for 29 (18%), by 1.12 eV at most, and only a higher one for 25. It found one for 1 of the 2 that had none.", "In 14 random cases with no spin in the narrower cells, VASP's r²SCAN+rVV10 gave the saddles' heights over their two ends within 0.008 eV of this program's on average (1.0% of their mean size), and 0.04 eV at worst."], "outcome": "In DFT a rough band between a minimum of the reactants and one of the products showed no saddle above both, so the top is the highest minimum on it.", "top_above_the_reactants_eV": {"covered": {"rev-vdW-DF2": 1.29, "r²SCAN+rVV10": 1.48, "optB88-vdW": 1.23, "RPBE": 1.08, "range": "0.40 eV, 31% of their mean size (0.25 eV without RPBE)"}, "clean": {"rev-vdW-DF2": 0.44, "r²SCAN+rVV10": 0.42, "optB88-vdW": 0.51, "RPBE": 0.98}}, "top_above_the_free_molecule_eV": {"covered": {"rev-vdW-DF2": 1.01, "r²SCAN+rVV10": 1.13, "optB88-vdW": 0.81, "RPBE": 1.21, "range": "0.40 eV, 38% of their mean size (0.32 eV without RPBE)", "signs": "agree"}, "clean": {"rev-vdW-DF2": 0.07, "r²SCAN+rVV10": -0.01, "optB88-vdW": 0.01, "RPBE": 1.18}}, "rise_of_the_top_from_the_clean_face_eV": {"rev-vdW-DF2": 0.94, "r²SCAN+rVV10": 1.14, "optB88-vdW": 0.8, "RPBE": 0.03, "range": "1.11 eV, 153% of their mean size (0.34 eV without RPBE)", "signs": "too near zero to tell"}, "rates": {"about": "By transition-state theory, at kT/h over the highest in free energy of the top and the two sides, with no tunnelling, diffusion or count of equivalent paths. Where two fragments meet, a constant is per site, and is to be multiplied by both coverages. The adsorbate's atoms vibrate harmonically on a rigid slab, with imaginary modes and those under 50 cm⁻¹ raised to that, which understates the entropy of what is loosely bound. They leave out the layer's own vibrations and the entropy of its arrangements. The products apart have no energy here, so no rise to them is counted.", "°C": [200, 300, 400], "forward": {"rev-vdW-DF2_zero_point_change_to_the_top_eV": -0.08, "rev-vdW-DF2_prefactor_over_the_top_at_300_°C_per_s": "5.8e+15", "log10_rate_constant_per_s": {"rev-vdW-DF2": [2.6, 5.1, 6.8], "r²SCAN+rVV10": [0.7, 3.5, 5.5], "optB88-vdW": [3.3, 5.6, 7.3], "RPBE": [4.9, 6.9, 8.4], "range": [4.2, 3.4, 2.9], "range_without_RPBE": [2.6, 2.1, 1.8]}}, "from_the_gas": {"about": "Of an ideal gas that is trapped at every collision, and then either leaves or takes this step, on 15 sites a nm². It assumes a free way to where the path begins, which may be a ready hole in the layer, so the real chance may be orders of magnitude lower.", "collisions_per_site_and_s_at_10_Pa": [6200.0, 5600.0, 5200.0], "log10_chance_per_collision_if_the_way_in_is_free": {"rev-vdW-DF2": [-11.0, -8.9, -7.3], "r²SCAN+rVV10": [-12.3, -10.0, -8.3], "optB88-vdW": [-8.9, -7.1, -5.8], "RPBE": [-13.1, -10.6, -8.8], "range": [4.2, 3.5, 3.0], "range_without_RPBE": [3.4, 2.9, 2.5]}}}, "in_rev-vdW-DF2": {"apart": {"Ni(CO)4*": "it lies clear of the slab"}, "along_the_path": {"before": {"eV_against_the_top_on_the_structures_mesh": -1.29, "parting_Ni1–C2_Å": 1.81, "bonded": "it lies clear of the slab"}, "top": {"eV_against_the_top_on_the_structures_mesh": 0.0, "parting_Ni1–C2_Å": 4.07, "bonded": "it lies clear of the slab"}, "after": {"eV_against_the_top_on_the_structures_mesh": 0.0, "parting_Ni1–C2_Å": 4.07, "bonded": "it lies clear of the slab"}}, "at_the_top": {"bonds_to_the_slab_Å": "none, and the nearest contact is 5.19 Å", "own_bonds_Å": {"C2–O3": 1.14, "Ni1–C4": 1.79, "C4–O5": 1.15, "Ni1–C6": 1.79, "C6–O7": 1.15, "Ni1–C8": 1.79, "C8–O9": 1.15}, "bader_charge_e": 0.0, "bader_charges_e": {"Ni1": 0.54, "C2": 1.15, "O3": -1.15, "C4": 0.93, "O5": -1.11, "C6": 0.93, "O7": -1.1, "C8": 0.93, "O9": -1.11}, "work_function_eV": {"the_layer_alone": 5.79, "with_it": 5.78}, "wavenumbers_cm-1": "10 12 13 18 20 29 31 37 39 41 47 60 75 76 262 264 301 413 426 479 484 493 503 2003 2021 2083 2118", "to_the_nearest_spectators_Å": ["O5–Cl(l) 3.30", "O9–Cl(l) 3.43", "O9–Cl(l) 3.50"], "structure_Å": "Ni1 0.00 0.00 6.13; C2 -3.32 2.09 5.03; O3 -2.25 2.23 5.38; C4 -1.12 -1.16 5.35; O5 -1.83 -1.95 4.90; C6 -0.18 0.32 7.88; O7 -0.27 0.48 9.01; C8 1.45 0.63 5.30; O9 2.42 1.01 4.81; Cl(l) -1.56 -3.61 2.06; Cl(l) 2.29 3.06 2.06; Cl(l) 4.20 -0.26 2.07"}}, "notes": ["In RPBE the reactant lies above the free molecule at this structure, so barriers and rates from that state mean little there."], "run_times": ["a search for a fragment's layers with the learned potential PET-MAD (126 atoms): 3,204 s on 16 vCPUs (AMD EPYC).", "anneals by molecular dynamics, and relaxations with a learned potential, and not DFT (117 atoms): 28 s on one shared H100.", "relaxations with a learned potential, and not DFT (117 atoms): 1 s on one shared H100.", "rev-vdW-DF2 relaxation of a slab in our DFT code (117 atoms): 87 s on 16 vCPUs (AMD EPYC).", "rev-vdW-DF2 single point on a slab in our DFT code, with a search for lower electronic states, 4 runs (117 to 126 atoms): 49 to 599 s each on 16 vCPUs (AMD EPYC, Intel Xeon).", "a search for a fragment's poses with the learned potential PET-MAD (117 atoms): 2,075 s on 16 vCPUs (Intel Xeon).", "a search for a step's saddles with the learned potential PET-MAD, 2 runs (117 to 126 atoms): 2,637 to 3,705 s each on 16 vCPUs (AMD EPYC).", "a search for a fragment's poses among spectators with the learned potential PET-MAD (126 atoms): 1,152 s on 16 vCPUs (AMD EPYC).", "rev-vdW-DF2 search for a saddle and its ends in our DFT code, with the learned potential PET-MAD choosing the steps (126 atoms): 2,811 s on 16 vCPUs (AMD EPYC).", "r²SCAN+rVV10 single point on a slab in our DFT code, with a search for lower electronic states, 2 runs (117 to 126 atoms): 202 to 296 s each on 16 vCPUs (AMD EPYC).", "optB88-vdW single point on a slab in our DFT code, with a search for lower electronic states, 2 runs (117 to 126 atoms): 56 to 147 s each on 16 vCPUs (Intel Xeon).", "RPBE single point on a slab in our DFT code, with a search for lower electronic states, 2 runs (117 to 126 atoms): 60 to 91 s each on 16 vCPUs (AMD EPYC, Intel Xeon).", "rev-vdW-DF2 force constants of an adsorbate by finite differences in our DFT code, 2 runs (126 atoms): 483 to 920 s each on 16 vCPUs (AMD EPYC, Intel Xeon)."]}